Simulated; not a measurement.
{"formula": "Sc6SnGe2S3", "space_group": "C2/m", "property": "optical response and colour of a metal", "method": {"name": "r²SCAN", "program": "dft", "known_error": "In our tests on 21 metals, its reflectance near 633 nm missed the measured one by 4 percentage points in the median, but by 19 to 28 in copper, TiN and AuAl₂, and in an earlier test by 38 in VN."}, "notes": ["The spectrum is that of independent particles, without local fields or spin–orbit coupling. The free electrons' damping isn't calculated, but taken as 0.1 eV. The transitions between bands are smeared by 0.1 eV, and their lifetimes, which would smooth peaks and dips, are left out.", "A reflectance is a flat surface's at normal incidence, and the colour is that of its mirror reflection in daylight. They and ε are means over polarisations. The film is free-standing and has that mean ε, and the sunlight is AM1.5G. The sphere is far smaller than the wavelength, and a value for a range is a mean over photon energy.", "The lowest plasmon is taken as the first energy at which ε₁ rises through zero with an ε₂ under 2, or under 5 if that zero is sharp. The strongest peak of energy loss can lie far higher. Over 8 eV ε₁ often grazes zero, so the plasmon can be many eV wide, and another zero could have counted. Its energy hasn't been tested against measurement."], "structure": {"cell": {"a": 16.913, "b": 3.79, "c": 7.807, "beta": 104.88}, "sites": [["Sc", "4i", 0.1696, 0, 0.5806], ["Sc", "4i", 0.1733, 0, 0.0881], ["Sc", "4i", 0.499, 0, 0.2701], ["Sn", "2a", 0, 0, 0], ["Ge", "4i", 0.3347, 0, 0.669], ["S", "2c", 0, 0, 0.5], ["S", "4i", 0.3331, 0, 0.1696]], "relaxed_in": "r²SCAN", "starting_structure": "a calculated one from the Alexandria database"}, "values": {"unscreened_plasma_energy_of_free_electrons_eV": 2.54, "least_unscreened_plasma_energy_over_polarisations_eV": 2.08, "polarisation_of_plasmon_and_onset": "in the direction in which the crystal conducts best", "lowest_plasmon_eV": 17.46, "interband_onset_eV": null, "reflectance_percent": {"450 nm": 38, "550 nm": 45, "633 nm": 45, "650 nm": 45}, "permittivity_at_633_nm": {"ε1": 4.3, "ε2": 15}, "interband_ε2": {"0.5 eV": 29, "0.75 eV": 20, "1 eV": 16, "1.25 eV": 15, "1.5 eV": 16, "2 eV": 15, "3 eV": 9.5, "5 eV": 7.8}, "colour_CIELAB": {"L*": 73, "a*": -1, "b*": 7, "C*": 7}, "sunlight_absorbed_by_an_opaque_piece_percent": 54, "daylight_through_a_10_nm_film_percent": 32, "width_of_hyperbolic_range_eV": 0.0, "absorption_of_a_small_sphere_in_water_um2_per_um3": {"400 to 700 nm": 18, "700 to 1350 nm": 6.9}, "mean_interband_ε2_from_800_to_2500_nm": 18}, "ground_state": {"method": "r²SCAN", "program": "dft", "energy_above_hull_meV_per_atom": 74, "magnetic_order": "none"}, "notes_on_the_results": {"notes": ["The free electrons' plasma energy is 2.54 eV (2.9 at 38° from a, 2.6 along b and 2.1 at 23° from c). The plasmon is given for light polarised in the direction in which the crystal conducts best. That polarisation's ε₁ first rises through zero at 0.98 eV, but with an ε₂ of 17 that is too damped to count as a plasmon. The lowest zero that is sharp, or has little loss, is the plasmon at 17.46 eV.", "For light polarised in the direction in which the crystal conducts best, the ε₂ of the transitions between bands is already over 1 at 0.3 eV, the lowest energy that is looked at, so no onset is given. A clear window, in which it stays under 1 just above the plasmon, is looked for only where the plasmon lies under 5 eV.", "At 633 nm, depending on the polarisation, the reflectance runs from 43 to 49%, a contrast of 6 points.", "The absorption of a small sphere of it in water has no strong, clear peak between 0.5 and 5 eV, but rises to 48 μm² per μm³ by 5 eV. The sphere's plasmon needs ε₁ near −3.5 and a small ε₂.", "From 5.14 eV to 6.70 eV, ε₁ is negative for one polarisation and positive for another, and that is the widest of several such stretches. But to count as hyperbolic it has to be larger in size than ε₂ in both, and no such range is 0.05 eV wide. Within that stretch it comes nearest at 6.11 eV, where ε is −1.3 + 7.0i along b and 1.2 + 6.5i at 33° from c."]}, "run_times": {"this_property": ["r²SCAN single point with independent-particle optics (12 atoms, 288 k-points, 144-point k-mesh for the optics, 164 bands, k·p interpolation between the k-points): 32 s on 16 vCPUs (AMD EPYC)."]}}